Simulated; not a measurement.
{"formula": "NaIn2UI6", "space_group": "R3", "property": "band gap", "method": {"name": "HSE06, without phonons or spin–orbit coupling", "program": "dft", "known_error": "We have no test on such magnets, and in our tests on four magnetic dioxides of actinides HSE06 missed the measured gap by 0.3 eV on average."}, "notes": ["The least direct gap is taken within one spin.", "Spin–orbit coupling, which is left out, splits the 5f bands of uranium, and may change this gap markedly.", "Coordinates of k are in the reciprocal axes of the conventional cell.", "The remaining notes are on the crystal's structure and ground state.", "The ground state's moments on uranium are the spins alone, without the orbital moments that spin–orbit coupling brings. The real moments on uranium, and their order, may be quite different, or they may vanish.", "r²SCAN+U can choose the wrong magnetic order, or give one to a crystal that really has none."], "caution": "The crystal's structure or ground state is in some doubt; see the notes after the results.", "values": {"band_gap_eV": 2.85, "gap_type": "indirect", "valence_top_at": "Γ", "conduction_bottom_at": "zone-boundary point k = (0.5, 0, 0.5)", "least_direct_gap_eV": 2.95, "least_direct_gap_at": "zone-boundary point k = (0.5, 0, 0.5)", "band_gap_with_spin_orbit_eV": null, "sizes_of_the_largest_moments_within_atomic_spheres_μB": {"U": 2.85}}, "structure": {"cell": {"a": 8.522, "c": 21.516}, "sites": [["Na", "3a", 0, 0, 0], ["In", "3a", 0, 0, 0.2027], ["In", "3a", 0, 0, 0.7084], ["U", "3a", 0, 0, 0.5051], ["I", "9b", 0.0065, 0.6063, 0.761], ["I", "9b", 0.0223, 0.3979, 0.2625]], "relaxed_in": "r²SCAN+U (U = 1 eV on uranium)", "starting_structure": "a calculated one from the Alexandria database"}, "ground_state": {"method": "r²SCAN+U", "program": "dft", "energy_above_hull_meV_per_atom": 28, "band_gap_eV": 2.3, "band_gap_with_spin_orbit_eV": 2.06, "magnetic_order": "ferromagnetic", "kind_of_order_is_decided_in_this_method": false}, "notes_on_the_results": {"notes": ["Both edges belong to the majority spin.", "HSE06 with spin–orbit coupling isn't set up here for magnets. The change that the coupling makes in r²SCAN+U would leave a gap of 2.61 eV, but what it does to this partly filled shell there needn't hold in HSE06.", "The remaining notes are on the crystal's structure and ground state.", "The magnetic order is undecided, since the lowest states are too close to rank with confidence. The spins lie 8.5 Å or more apart and hardly couple, so they would be paramagnetic at all but the lowest temperatures.", "The gap depends on the order: in r²SCAN+U and on the same k-points, another state, with opposed spins and no net moment, has a gap that is 0.10 eV wider."]}, "run_times": {"this_property": ["HSE06 single point with band energies, 2 runs (10 atoms, 16 k-points, bands at 3 k-points, spin-polarised): 5.8 to 8.6 min each on 16 vCPUs (Intel Xeon).", "PBEsol+U single point, 4 runs (10 atoms, 9 k-points, spin-polarised): 13 s to 3.3 min each on 4 vCPUs (Intel Xeon), summing to 8.8 min.", "PBEsol+U search for the lowest filling of the orbitals (10 atoms, 9 k-points, spin-polarised, light settings): 5.6 min on 4 vCPUs (Intel Xeon).", "Together these used 4.8 vCPU-hours."]}}